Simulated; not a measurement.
{"formula": "Bi2TeSe2", "space_group": "R-3m", "property": "point defect", "of": {"defect": "Te on Bi's site"}, "method": {"name": "HSE06 supercell at one k-point, with the atoms held where r²SCAN+rVV10 left them after a search in PBEsol, and corrected for its size", "program": "VASP 6.6.1, with our DFT code for the band gap and the permittivities, and pydefect 0.10.1 for the correction", "known_error": "This sort of defect wasn't checked systematically, but donors' levels deeper than 0.1 eV were 0.3 eV from measured ones on average, and anion vacancies' 0.5 eV."}, "notes": ["Charges from +1 to −1 were calculated, in a supercell of 50 atoms whose images lie 11.2 Å apart. There, at one mean-value k-point, away from Γ, VASP relaxed ten defect structures with PBEsol, and then, with r²SCAN+rVV10, the best at each charge that the defect held. A relaxation stops, often at its first step in the second functional, once it is predicted to gain under 4 meV more in the first or 8 meV in the second, and that gain is counted. One that runs out of steps may have up to 50 meV left. The size correction (after Kumagai and Oba) uses a static permittivity of 16 to 104 by axis.", "The remaining notes are on the crystal's structure and ground state.", "The ground state's two gaps alone don't show whether spin–orbit coupling has inverted the bands.", "Without spin–orbit coupling, the gap in r²SCAN+rVV10 of a compound of Pb, Bi or Po can be far wider than the real one, as it is in PbTe and Bi₂Te₃.", "With spin–orbit coupling a gap in r²SCAN+rVV10 is usually too narrow, unless the bands are inverted, so it needn't be nearer the real one than the gap without."], "caution": "Some of these results are doubtful; see the notes after them.", "values": {"host_band_gap_eV": 1.19, "stable_charges": [1, -1], "transition_levels": [{"charges": "+1/-1", "above_valence_band_eV": 0.78, "below_conduction_band_eV": 0.41}]}, "structure": {"cell": {"a": 4.236, "c": 29.873}, "sites": [["Bi", "6c", 0, 0, 0.4043], ["Te", "3a", 0, 0, 0], ["Se", "6c", 0, 0, 0.2122]], "relaxed_in": "r²SCAN+rVV10", "starting_structure": "a calculated one from the Materials Project"}, "ground_state": {"method": "r²SCAN+rVV10", "program": "our DFT code", "energy_above_hull_meV_per_atom": 41, "magnetic_order": "none"}, "notes_on_the_results": {"notes": ["VASP then ran HSE06 on three of the defect's structures and on the perfect cell, with the atoms held. Those are the states that were stable in r²SCAN or might become so, and the hybrid hasn't tested any other charge. The valence-band top is the perfect cell's highest level, moved by r²SCAN's step from its k-point to the true top, and the gap of 1.2 eV is HSE06's by our DFT code. These values leave out spin–orbit coupling, which narrows the ground state's gap by 0.92 eV.", "As the Fermi level rises through the gap, the defect's charge goes from +1 to −1. (+1/−1) lies 0.78 eV above the valence-band top and 0.41 eV below the conduction-band bottom. It takes more than one electron at once (negative U), and there the charge 0 lies 0.21 eV higher.", "Counting from the valence-band top, the study from r²SCAN+rVV10's energies, in the same gap, has (+1/−1) at 0.77 eV.", "At a charge of +1, it has 3 Se at 2.74 to 2.77 Å and 3 Te at 3.13 Å, where Bi had 3 Se at 2.87 Å and 3 Te at 3.24 Å. At a charge of −1, it has 3 Se at 2.74 to 2.77 Å, where Bi had 3 Se at 2.87 Å and 3 Te at 3.24 Å, and lies 1.3 Å off the site.", "Places off the site weren't searched at a charge of +1, and so small an ion may lie lower at one. Only the nearest neighbours are listed, so longer bonds may be left out.", "The remaining notes are on the crystal's structure and ground state.", "Another structure of this formula, one from the Materials Project in space group R3m, lies 40 meV per atom below the crystal."]}, "run_times": {"this_property": ["Our DFT code, r²SCAN single point, 2 runs (5 atoms): 6 s (81 k-points) and 6 s (338 k-points) on 4 vCPUs (Intel Xeon).", "Our DFT code, r²SCAN single point with band energies, 4 runs (5 atoms): from 5 s (121 k-points, bands at 4 k-points) to 8 s (81 k-points, bands at 59 k-points) on 4 vCPUs, summing to 26 s.", "Our DFT code, HSE06 single point with band energies (5 atoms, 100 k-points, bands at 7 k-points): 65 s on 16 vCPUs (AMD EPYC).", "Our DFT code, r²SCAN DFPT Γ-point phonons, permittivity and Born charges with their ground state (5 atoms, 200 k-points, 1,350-point k-mesh for the density and further k-points of its own for the field's response): 44 s on 16 vCPUs (AMD EPYC).", "pydefect, finite-size charge corrections, 11 runs: 2 to 3 s each on 4 vCPUs, summing to 26 s.", "Its runs, timed or not, include those on the perfect crystal, and the semilocal search for the defect's structures."]}}